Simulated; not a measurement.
{"formula": "CaYCuTeSe2", "space_group": "Cmcm", "property": "lattice thermal conductivity", "of": {"temperature_K": 600}, "method": {"name": "the phonons' Boltzmann equation by relaxation times, with three-phonon and isotope scattering, and wave-like tunnelling between branches, on forces from r²SCAN+rVV10", "program": "The DFT code and phono3py 4.13, with our own scripts for the force constants", "known_error": "In our tests near 300 K, some in PBEsol, crystals that were too anharmonic for this method or had imaginary modes came out at 0.3 to 4 times the measured value."}, "notes": ["The crystal is taken as perfectly ordered, and any mixing of its elements on one kind of site, as in a solid solution, would usually lower the conductivity, and greatly if their masses differ widely.", "Wavevectors q are in the reciprocal axes of the conventional cell. After ≡ comes the shortest equivalent one.", "The values leave out spin–orbit coupling.", "The remaining notes are on the crystal's structure and ground state.", "r²SCAN+rVV10 puts Cu's and Ag's filled d levels too high, so such a compound's gap is typically 0.6 to 1.1 eV too narrow, and can close."], "caution": "Some of these results are doubtful; see the notes after them.", "values": {"conductivity_W_per_m_K": null}, "structure": {"cell": {"a": 4.034, "b": 13.549, "c": 11.07}, "sites": [["Ca", "4c", 0, 0.2187, 0.25], ["Y", "4a", 0, 0, 0], ["Cu", "4c", 0, 0.5242, 0.25], ["Te", "4c", 0, 0.9013, 0.25], ["Se", "8f", 0, 0.3648, 0.5766]], "relaxed_in": "r²SCAN+rVV10", "starting_structure": "a calculated one from the Open Quantum Materials Database"}, "ground_state": {"method": "r²SCAN+rVV10", "program": "dft", "energy_above_hull_meV_per_atom": 41, "magnetic_order": "none"}, "notes_on_the_results": {"notes": ["The conductivity isn't settled, since the fitted force constants give imaginary phonons, among them one of 7i cm⁻¹ at the zone-boundary point q = (1, 0, 0) ≡ (0, 1, 0) (in the Brillouin zone of Cmcm), moving the atoms mostly along c, with 33% of its kinetic energy on Se, 24% on Te, 21% on Y and 12% on Ca, which may be the fit's error or a real instability.", "With the imaginary modes simply left out, phono3py gives 1.5 W/(m K) at 600 K, as a mean over directions, with principal values from 0.91 to 2.0. That is by relaxation times and tunnelling, and without four-phonon scattering. It may be far off, and counts as no value. In our test in DFT, five real crystals with modes of up to 110i cm⁻¹ came out at 0.3 to 1.9 times their measured conductivities.", "Its harmonic spectrum, by frozen waves, leaves it unsettled whether any mode is imaginary. The lowest came out at 8i cm⁻¹ at the zone-boundary point q = (1, 0, 0) ≡ (0, 1, 0)."]}, "run_times": {"this_property": ["Drawing of randomly displaced supercells: 1 s on 4 vCPUs (AMD EPYC).", "r²SCAN+rVV10 single point, 122 runs: from 8 s (36 atoms, 2×2×2 k-mesh) to 51 s (60 atoms, 16 k-points) on 16 vCPUs (AMD EPYC), summing to 41 min.", "r²SCAN DFPT permittivity and Born charges with their ground state (12 atoms, 96 k-points, further k-points of its own for the field's response): 83 s on 16 vCPUs (AMD EPYC).", "phono3py, harmonic phonons, after a fit of force constants to given forces (12 atoms, 750 q-points): 43 s on 16 vCPUs (AMD EPYC).", "phono3py, phonon Boltzmann transport by relaxation times with three-phonon scattering, after a fit of force constants to given forces (12 atoms, 750 q-points): 3.0 min on 16 vCPUs (AMD EPYC).", "Together these used 12 vCPU-hours."]}}